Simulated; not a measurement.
{"formula": "BaZn5", "space_group": "Cmcm", "property": "surface energy and work function", "of": {"face": "(0 0 1)", "terminations": ["BaZn3, with 2 Zn at 1.32 Å beneath it as cut", "2 Zn, with BaZn3 at 1.32 Å beneath it as cut"]}, "method": {"name": "r²SCAN on a slab", "program": "dft", "known_error": "In our r²SCAN tests, work functions were 0.2 eV too low on average and up to 0.7 (37 faces of 16 crystals), and five elements' mean surface energies within 21% of measurement; compounds' are untested."}, "notes": ["The surface stress is rough: in our test on one face of a metal, it went from 0.8 to 1.9 N/m with the mesh and the thickness.", "The cut breaks 24.6 Zn–Zn (2.56 to 2.95 Å), 22.4 Ba–Zn (3.38 to 3.77 Å) and 2.2 Ba–Ba (3.79 Å) bonds per nm², for the two new faces together.", "The slab's two sides differ, so its energy and stress are their means, and any pair of numbers is in the order of the terminations.", "The slab is bare and stoichiometric. A learned potential (PET-OMat) chose its cut and starting positions, from which r²SCAN relaxed it, with its middle held. A reconstruction may have been missed, and no other thickness was tried."], "values": {"mean_surface_energy_J_per_m2": 0.98, "work_function_eV": [2.73, 3.71], "mean_tensile_surface_stress_averaged_over_directions_N_per_m": 0.5, "outer_atoms_move_out_from_slab_middle_A": [{"Ba": 0.14, "Zn": -0.18}, {"Zn": -0.11}]}, "structure": {"cell": {"a": 10.789, "b": 8.289, "c": 5.27}, "sites": [["Ba", "4c", 0, 0.1646, 0.25], ["Zn", "4c", 0, 0.58, 0.25], ["Zn", "8e", 0.2978, 0, 0], ["Zn", "8g", 0.1942, 0.7716, 0.25]], "relaxed_in": "r²SCAN", "starting_structure": "a calculated one from the Materials Project", "slab": {"atoms": 24, "thickness_A": 10.5, "surface_cell": {"a": 6.8, "b": 6.8, "gamma": 104.9}}}, "ground_state": {"method": "r²SCAN", "program": "dft", "energy_above_hull_meV_per_atom": 0, "magnetic_order": "none"}, "notes_on_the_results": {"notes": ["Another cut of this face gives 0.96 J/m²."]}, "run_times": {"this_property": ["The learned potential PET-OMat, first guess at the structure, which DFT may not use (12 atoms): 8 s on 4 vCPUs (AMD EPYC).", "The learned potential PET-OMat, screening and relaxations of candidate slabs, 3 runs (at most 112 atoms): from 58 s (1 face) to 5.8 min (14 faces) on 16 vCPUs (AMD EPYC), summing to 8.1 min.", "r²SCAN relaxation in a fixed cell, 5 runs (cell with vacuum): from 25 s (24 atoms, 35 k-points, 4 steps) to 2.3 min (48 atoms, 24 k-points, 5 steps) on 16 vCPUs (AMD EPYC), summing to 5.4 min.", "r²SCAN single point, 9 runs: from 19 s (12 atoms, 832 k-points) to 2.2 min (48 atoms, 48 k-points, cell with vacuum) on 16 vCPUs (AMD EPYC), summing to 7.5 min.", "Together these used 5.6 vCPU-hours.", "These runs were for 5 cuts of its faces together."]}}